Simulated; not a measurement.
{"formula": "Ca4NiO6", "space_group": "R-3c", "property": "point defect", "of": {"defect": "Ni on Ca's site", "site": ["Ca", "6a", 0, 0, 0.25]}, "method": {"name": "HSE06 supercell at one k-point, with the atoms held where r²SCAN left them after a search in PBEsol, and corrected for its size, with a higher spin's energy counted from its closed shell's by a second code", "program": "VASP 6.6.1, with our DFT code for the band gap and the permittivities, our DFT code for the energy of a higher spin against its closed shell, and pydefect 0.10.1 for the correction", "known_error": "This sort of defect wasn't checked systematically, but donors' levels deeper than 0.1 eV were 0.3 eV from measured ones on average, and anion vacancies' 0.5 eV. None of those checks against measurement had a state whose energy was counted from its closed shell's by a second code, as one is here."}, "notes": ["VASP then ran HSE06 on four of the defect's structures and on the perfect cell, with the atoms held. Those are the states that were stable in r²SCAN or might become so, with any other spin that lay lowest in PBEsol but that neither of the two could hold, and the hybrid hasn't tested any other charge. The valence-band top is the perfect cell's highest level, moved by r²SCAN's step from its k-point to the true top, and the gap of 3.0 eV is HSE06's by our DFT code.", "Only the nearest neighbours are listed, so longer bonds may be left out. The host's Ni may turn high-spin beside a defect, which wasn't sought, so lower states may have been missed.", "In such a compound of Ni, HSE06's gap may be too wide as well as too narrow, and the levels' depths err with it.", "The remaining notes are on the crystal's structure and ground state.", "The gap in r²SCAN is typically 20 to 30% too narrow, by our tests."], "caution": "Some of these results are doubtful; see the notes after them.", "values": {"host_band_gap_eV": 3.04, "stable_charges": [2, 1, 0], "further_charges_may_be_stable": true, "transition_levels": [{"charges": "+2/+1", "above_valence_band_eV": 0.24, "below_conduction_band_eV": 2.8}, {"charges": "+1/0", "above_valence_band_eV": 0.75, "below_conduction_band_eV": 2.29}]}, "structure": {"cell": {"a": 9.093, "c": 11.075}, "sites": [["Ca", "6a", 0, 0, 0.25], ["Ca", "18e", 0.3714, 0, 0.25], ["Ni", "6b", 0, 0, 0], ["O", "36f", 0.0296, 0.1846, 0.4006]], "relaxed_in": "r²SCAN", "starting_structure": "a guess, made by putting other elements into another crystal's structure, and relaxing or resizing it with learned potentials"}, "ground_state": {"method": "r²SCAN", "program": "our DFT code", "energy_above_hull_meV_per_atom": 0, "magnetic_order": "none"}, "notes_on_the_results": {"notes": ["Charges from +4 to 0 were calculated, in a supercell of 88 atoms whose images lie 11.1 Å apart. There, at one mean-value k-point, away from Γ, VASP relaxed 29 defect structures with PBEsol, and then, with r²SCAN, the best at each charge that the defect held. A relaxation stops, often at its first step in the second functional, once it is predicted to gain under 4 meV more in the first or 8 meV in the second, and that gain is counted. One that runs out of steps may have up to 50 meV left. The size correction (after Kumagai and Oba) uses a static permittivity of 15.2 to 16.2 by axis. Of two sites it is on the one that is lowest at a charge of +2, by 2.44 eV in PBEsol. Its other charges were started only there, and on another site its levels may differ.", "As the Fermi level rises through the gap, the defect's charge goes from +2 to +1, then 0. (+2/+1) lies 0.24 eV above the valence-band top and 2.80 eV below the conduction-band bottom. (+1/0) lies 0.75 eV above the valence-band top and 2.29 eV below the conduction-band bottom. No negative state was found to be stable in the gap.", "At a charge of +2, it has 6 O at 1.96 Å and 2 Ni at 2.64 Å, where Ca had 6 O at 2.28 Å and 2 Ni at 2.77 Å. At a charge of +1, with one unpaired electron and 78% of the atoms' spin on one Ni, it has 5 O at 1.90 to 2.26 Å and 2 Ni at 2.63 to 2.77 Å, where Ca had 6 O at 2.28 Å and 2 Ni at 2.77 Å (of which 1 O is now 2.67 Å away), and lies 0.3 Å off the site. At a charge of 0, with two unpaired electrons and 82% of the atoms' spin on one Ni, it has 6 O at 2.15 Å and 2 Ni at 2.72 Å, where Ca had 6 O at 2.28 Å and 2 Ni at 2.77 Å.", "Where a closed shell's last filled and first empty orbitals lay close in energy and were at least partly localised, our DFT code relaxed it in r²SCAN both without spin and as a triplet. For the charge of 0, where they lay 0.84 eV apart, the triplet was then relaxed in VASP too, and there it lies 0.41 eV lower than the closed shell, and so takes its place. Our DFT code then ran HSE06 on both spins, each held at its own structure in r²SCAN. The higher spin's energy is VASP's for the closed shell plus our DFT code's difference, and its atoms' spins are our DFT code's, by Hirshfeld's partition. In HSE06 the triplet at 0 is 0.70 eV lower than the closed shell, and takes its place. No state with opposed spins and no net moment was sought.", "In HSE06 some of the charge is in a band at a charge of +4, so that state is left out.", "Where Ni has a partly filled d or f shell, its levels are less sure, since its structures and spins come from semilocal functionals, and a hybrid too can misplace such a shell. No run was made at a negative charge, since the search stops where PBEsol shows no level of the defect's own for more electrons, so such a state isn't ruled out. That near the valence-band top, and at so high a charge, (+2/+1) may not lie in the gap at all, given the error of the correction for the cell's size.", "In r²SCAN another spin lay about as low at a charge of +1. The hybrid may not have been run with that spin, so such a charge may be more stable than it seems here."]}, "run_times": {"this_property": ["Our DFT code, r²SCAN single point (22 atoms, 32 k-points): 10 s on 4 vCPUs (Intel Xeon).", "Our DFT code, HSE06 single point (22 atoms, 32 k-points): 48 s on 16 vCPUs (Intel Xeon).", "Our DFT code, r²SCAN single point with band energies (22 atoms, 108 k-points, bands at 4 k-points): 24 s on 4 vCPUs (Intel Xeon).", "Our DFT code, r²SCAN DFPT Γ-point phonons, permittivity and Born charges with their ground state (22 atoms, 54 k-points, further k-points of its own for the field's response): 97 s on 16 vCPUs (Intel Xeon).", "pydefect, finite-size charge corrections, 35 runs: 2 to 4 s each on 4 vCPUs, summing to 86 s.", "Our DFT code, r²SCAN relaxation of a supercell's atoms, to compare its spins, 4 runs (88 atoms, 1 k-point): from 56 s (2 steps) to 10 min (spin-polarised, 8 steps) on 4 vCPUs (Intel Xeon), summing to 20 min.", "Our DFT code, HSE06 single point of a supercell, to compare its spins, 2 runs (88 atoms, 1 k-point): 3.1 min and 6.3 min (spin-polarised) on 4 vCPUs (Intel Xeon).", "Its runs, timed or not, include those on the perfect crystal, and the semilocal search for the defect's structures."]}}